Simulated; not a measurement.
{"formula": "NaI·H2O", "space_group": "Pmma", "property": "band gap", "method": {"name": "HSE06, without phonons or spin–orbit coupling, but for the values that name the coupling", "program": "dft", "known_error": "In our tests on crystals other than halides to which it gave 4 to 6 eV, HSE06 missed 14 measured band gaps by 0.4 eV on average, nearly always too narrow, and 28 edges of absorption by as much, either way."}, "notes": ["The change that spin–orbit coupling makes to the gap is from HSE06 made self-consistent with it.", "Coordinates of k are in the reciprocal axes of the conventional cell."], "structure": {"cell": {"a": 7.04, "b": 4.524, "c": 5.749}, "sites": [["Na", "2a", 0, 0, 0], ["O", "2e", 0.25, 0, 0.2717], ["H", "4k", 0.25, 0.1684, 0.3776], ["I", "2f", 0.25, 0.5, 0.7484]], "relaxed_in": "r²SCAN+rVV10", "starting_structure": "a calculated one, made by putting other elements into a structure from the Materials Project or the Crystallography Open Database and relaxing it with the learned potential PET-OMat"}, "values": {"band_gap_eV": 4.75, "gap_type": "indirect", "valence_top_at": "zone-boundary point k = (0, 0.5, 0)", "conduction_bottom_at": "Γ", "least_direct_gap_eV": 4.86, "least_direct_gap_at": "Γ", "band_gap_with_spin_orbit_eV": 4.57, "gap_type_with_spin_orbit": "indirect, but nearly direct", "least_direct_gap_with_spin_orbit_eV": 4.59}, "ground_state": {"method": "r²SCAN+rVV10", "program": "dft", "energy_above_hull_meV_per_atom": 2, "band_gap_eV": 4.23, "band_gap_with_spin_orbit_eV": 4.07, "magnetic_order": "none"}, "run_times": {"this_property": ["HSE06 single point with band energies (10 atoms, 36 k-points, bands at 5 k-points): 6 s on 16 vCPUs (AMD EPYC).", "HSE06 single point (10 atoms, 24 k-points): 4 s on 16 vCPUs (AMD EPYC).", "HSE06+SOC single point (10 atoms, 24 k-points): 13 s on 16 vCPUs (AMD EPYC).", "Together these used 6.1 vCPU-minutes."]}}